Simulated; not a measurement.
{"step": "Ru(CH3NC(CH3)NCH2)(Me-amd)* → Ru(Me-amd)* + CH3NC(CH3)NCH2*", "abbreviations": {"Me-amd": "N,N'-dimethylacetamidinate, C4H9N2"}, "face": "Ru(0001)", "about": "Part of a network of reactions for the thermal atomic layer deposition of Ru on itself. The slab was cut from the crystal at rev-vdW-DF2's lattice (a = 2.711, c = 4.276 Å), and is 6.4 Å thick, with its lowest 50% of atoms held. In rev-vdW-DF2's tests of this slab with Cl, CO and an adatom, a finer k-mesh than the energies' moved an energy of adsorption by up to 0.01 eV (0.5%), a wider cell (where the site was the same) by 0.01 eV (0.6%), and more held layers by 0.07 eV (3.3%), where the percentages are of those energies' mean size.", "method": "Plane-wave PAW DFT in our DFT code. rev-vdW-DF2 made the structures and vibrations, from starts that learned potentials proposed, and r²SCAN+rVV10, optB88-vdW and RPBE are single points on those structures. optB88-vdW is close kin to rev-vdW-DF2, so their agreement shows little, and RPBE has no dispersion, so it binds large fragments too weakly. A star marks what is adsorbed. Each fragment is alone in its cell on a clean face, where a film that grows is crowded and rough. Energies are electronic, with no zero-point energy unless they say so. The slab is Ru100, with its lowest 50 atoms held, in a cell of 1.59 nm² by 25 Å, with a dipole correction. Its k-mesh is 2×2 shifted for structures and 3×3 shifted for energies, which are extrapolated from a Gaussian smearing of 0.2 eV. Each energy had a search for lower electronic states. rev-vdW-DF2's also tested for a magnet, and the other methods have spin only where it found one. Wavenumbers are with the slab held still, so by the reduced mass the stretch of a bond to one of its atoms is too low, by up to about half where that atom is much the lighter. Reactants and products are each at their lowest found, and apart, from runs that aren't among those timed here. Atoms count as bonded within 1.22 times the sum of their covalent radii plus 0.1 Å, and hollows of different stacking aren't told apart.", "search": "The learned potential PET-MAD began 32 scans, and refined the lowest, which it also tried at 24 other places. Another learned potential climbed from 32 copies of the lowest tops. DFT tried 3 of the lowest paths, and a lower one may exist. Moves between sites and conformers are taken to be faster than the step. One calculator jumped between all these structures, which is the likely cause of any warning on its trajectory's energy.", "known_errors": ["Against 15 barriers of small molecules on Ru, Rh, Ir and NiAl, derived from measurements (three are those of functionals that match molecular beams, one of them RPBE), the mean absolute error was 0.41 eV (46% of the mean size) in rev-vdW-DF2, 0.50 (55%) in r²SCAN+rVV10, 0.35 (39%) in optB88-vdW and 0.16 (18%) in RPBE. On average rev-vdW-DF2 put the 7 from the gas 0.56 eV (77%) too low, the 5 splittings on the surface 0.29 eV (31%) too low and the 3 recombinations 0.28 eV (22%) too high. In rev-vdW-DF2, 29 differences between them of over 0.2 eV (0.87 on average) were 58% off, and 86% had the right sign. So rev-vdW-DF2 missed our pass mark (0.2 eV and 25%, with differences under 50% off and 85% right in sign). RPBE met it. Trends between faces are barely tested. No measured case had a halogen, a precursor or a large ligand, or was on Mo or a silicide.", "In all 26 whole reactions that were checked against tabulated enthalpies (of metal halides, carbonyls and RuO₄), all four methods put the way from the gaseous precursor to the film too far uphill, by a mean 1.6 to 1.9 eV a molecule (47% to 57% of the mean size). Their spread doesn't show this error, and how it's shared among the steps is unknown.", "A random 162 steps were searched again on PET-MAD alone, about three times as hard and from another seed. In rev-vdW-DF2 its top was over 0.1 eV lower (about 14% of a typical barrier) in 24, and that much higher in 11. Only 10 of the lower ones were converged saddles that lead to the products, and those were at most 0.5 eV lower.", "As a test of the program alone, VASP made r²SCAN+rVV10 single points on the same structures for 1099 steps of smaller fragments without spin. Its barriers differed from our DFT code's by a mean 0.004 eV (0.6% of their mean size), and by at most 0.03."], "outcome": "The top is a saddle that was converged on DFT's forces, with a negative curvature along its mode. DFT relaxations from its two sides gave the structures before and after it. Those could stop at 0.05 eV/Å, so either may be a shelf and no true minimum.", "top_above_the_reactants_eV": {"rev-vdW-DF2": 0.96, "r²SCAN+rVV10": 1.02, "optB88-vdW": 0.79, "RPBE": 0.11, "range": "0.91 eV, 126% of their mean size (0.23 eV without RPBE)"}, "reaction_energy_eV": {"rev-vdW-DF2": 0.16, "r²SCAN+rVV10": 0.08, "optB88-vdW": 0.04, "RPBE": -0.53, "range": "0.69 eV, 341% of their mean size (0.12 eV without RPBE)", "signs": "differ, but only by RPBE's"}, "rates": {"about": "By transition-state theory, at kT/h over the highest in free energy of the top and the two sides, with no tunnelling, diffusion or count of equivalent paths. Where two fragments meet, a constant is per site, and is to be multiplied by both coverages. The adsorbate's atoms vibrate harmonically on a rigid slab, with imaginary modes and those under 50 cm⁻¹ raised to that, which understates the entropy of what is loosely bound.", "°C": [200, 300, 400], "forward": {"rev-vdW-DF2_zero_point_change_to_the_top_eV": -0.03, "rev-vdW-DF2_prefactor_over_the_top_at_300_°C_per_s": "2.1e+15", "log10_rate_constant_per_s": {"rev-vdW-DF2": [5.3, 7.1, 8.4], "r²SCAN+rVV10": [4.6, 6.6, 8.0], "optB88-vdW": [7.0, 8.6, 9.7], "RPBE": [13.0, 13.1, 13.1], "range": [8.4, 6.5, 5.1], "range_without_RPBE": [2.4, 2.0, 1.7]}}, "backward": {"rev-vdW-DF2_zero_point_change_to_the_top_eV": -0.05, "rev-vdW-DF2_prefactor_over_the_top_at_300_°C_per_s": "7.6e+12", "log10_rate_constant_per_s": {"rev-vdW-DF2": [4.8, 6.3, 7.3], "r²SCAN+rVV10": [3.4, 5.1, 6.3], "optB88-vdW": [5.4, 6.7, 7.7], "RPBE": [5.3, 6.2, 6.9], "range": [2.0, 1.6, 1.4], "range_without_RPBE": [2.0, 1.6, 1.4]}}}, "in_rev-vdW-DF2": {"apart": {"Ru(CH3NC(CH3)NCH2)(Me-amd)*": "Ru to 3 Ru; C to 1 Ru (×3); N to 1 Ru (×4)", "Ru(Me-amd)*": "Ru to 3 Ru; N to 1 Ru (×2)", "CH3NC(CH3)NCH2*": "C to 1 Ru; N to 2 Ru; N to 1 Ru"}, "along_the_path": {"before": {"eV_against_the_top_on_the_structures_mesh": -0.26, "parting_Ru1–N11_Å": 2.18, "bonded": "Ru to 3 Ru; C to 1 Ru; N to 2 Ru; N to 1 Ru"}, "top": {"eV_against_the_top_on_the_structures_mesh": 0.0, "parting_Ru1–N11_Å": 2.66, "bonded": "Ru to 3 Ru; C to 1 Ru; N to 2 Ru; N to 1 Ru"}, "after": {"eV_against_the_top_on_the_structures_mesh": -0.32, "parting_Ru1–N11_Å": 3.41, "bonded": "Ru to 3 Ru; C to 1 Ru; N to 2 Ru; N to 1 Ru"}}, "at_the_top": {"bonds_to_the_slab_Å": {"Ru1–Ru(s)": [2.42, 2.55, 2.58], "C2–Ru(s)": [2.14], "N5–Ru(s)": [2.1, 2.16], "N11–Ru(s)": [2.09]}, "own_bonds_Å": {"C2–N5": 1.46, "Ru1–C6": 2.43, "N5–C6": 1.41, "C6–C7": 1.5, "C6–N11": 1.36, "N11–C12": 1.46, "Ru1–N20": 2.07, "C16–N20": 1.45, "Ru1–C21": 2.49, "N20–C21": 1.34, "C21–C22": 1.49, "Ru1–N26": 2.16, "C21–N26": 1.34, "N26–C27": 1.45}, "bader_charge_e": -0.44, "bader_charges_e": {"Ru1": 0.49, "C2": 0.14, "N5": -1.02, "C6": 0.76, "C7": 0.03, "N11": -1.03, "C12": 0.32, "C16": 0.34, "N20": -1.07, "C21": 0.97, "C22": 0.0, "N26": -1.07, "C27": 0.33}, "work_function_eV": {"clean": 5.29, "with_it": 3.96}, "d_band_centre_of_the_bonded_atoms_when_clean_eV": -1.46, "largest_move_of_a_slab_atom_Å": 0.16, "wavenumbers_cm-1": "136i 37 51 71 78 97 103 116 130 140 142 165 178 180 183 197 205 217 225 243 263 285 300 331 342 374 383 443 490 515 518 540 557 614 657 777 783 920 924 980 996 1002 1035 1037 1054 1064 1067 1104 1108 1115 1119 1130 1165 1233 1330 1340 1348 1350 1376 1384 1394 1397 1400 1412 1415 1421 1426 1430 1434 1438 1450 1458 1477 2820 2852 2899 2904 2911 2918 2928 2938 2968 2975 3000 3010 3014 3019 3026 3055 3064", "structure_Å": "Ru1 0.00 0.00 1.91; C2 -2.68 -2.67 2.05; H3 -3.59 -2.96 2.60; H4 -1.76 -2.99 2.57; N5 -2.68 -1.25 1.71; C6 -2.31 -0.24 2.62; C7 -2.37 -0.56 4.08; H8 -3.42 -0.50 4.43; H9 -2.02 -1.58 4.27; H10 -1.76 0.13 4.67; N11 -2.44 1.02 2.15; C12 -2.55 2.11 3.12; H13 -2.46 3.07 2.59; H14 -3.54 2.07 3.60; H15 -1.77 2.05 3.89; C16 2.06 -1.89 3.53; H17 2.39 -2.04 4.58; H18 1.53 -2.80 3.20; H19 2.95 -1.77 2.89; N20 1.16 -0.76 3.45; C21 1.53 0.47 3.82; C22 2.89 0.82 4.34; H23 3.56 1.01 3.47; H24 3.32 0.00 4.92; H25 2.87 1.73 4.95; N26 0.58 1.35 3.49; C27 0.89 2.77 3.45; H28 0.02 3.33 3.10; H29 1.16 3.14 4.45; H30 1.73 3.00 2.75; Ru(s) 1.42 -1.04 0.07; Ru(s) 0.05 1.50 0.02; Ru(s) -1.41 -1.08 0.04; Ru(s) -2.68 -3.37 0.03; Ru(s) -4.03 -1.00 0.04; Ru(s) -2.67 1.36 0.10"}}, "notes": ["Whatever has over nine atoms other than H is in a wider cell than the rest. Each energy is taken against its own cell's clean slab."], "run_times": ["a search for a fragment's poses with the learned potential PET-MAD (130 atoms): 530 s on 16 vCPUs (AMD EPYC).", "a search for a step's saddles with the learned potential PET-MAD (130 atoms): 2,333 s on 16 vCPUs (AMD EPYC).", "rev-vdW-DF2 search for a saddle and its ends in our DFT code, with the learned potential PET-MAD choosing the steps, 2 runs (130 atoms): 906 to 2,129 s each on 16 vCPUs (AMD EPYC).", "rev-vdW-DF2 relaxation of a slab in our DFT code (100 atoms): 82 s on 16 vCPUs (AMD EPYC).", "rev-vdW-DF2 single point on a slab in our DFT code, with a search for lower electronic states, 3 runs (100 to 130 atoms): 47 to 1,105 s each on 16 vCPUs (AMD EPYC).", "r²SCAN+rVV10 single point on a slab in our DFT code, with a search for lower electronic states, 2 runs (100 to 130 atoms): 266 to 515 s each on 16 vCPUs (AMD EPYC).", "optB88-vdW single point on a slab in our DFT code, with a search for lower electronic states, 2 runs (100 to 130 atoms): 78 to 153 s each on 16 vCPUs (AMD EPYC).", "RPBE single point on a slab in our DFT code, with a search for lower electronic states, 2 runs (100 to 130 atoms): 54 to 128 s each on 16 vCPUs (AMD EPYC).", "searches for saddles and their ends with a learned potential, and not DFT (130 atoms): 28 s on one shared H100.", "rev-vdW-DF2 force constants of an adsorbate by finite differences in our DFT code, 5 runs (130 atoms): 1,424 to 1,968 s each on 16 vCPUs (AMD EPYC)."]}